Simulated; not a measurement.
{"material": "amorphous SiO₂/largely crystalline HfO₂ with an oxide layer of 50% In and 50% Nd", "family": "dipole layers between amorphous silica and largely crystalline hafnia", "design": {"dopant": "Nd", "codopant": "In", "share": 50}, "added_cations_1e14_per_cm2": {"In": 3.63, "Nd": 3.63}, "method": "Learned potentials made this structure. NEP89 quenched the two films, and PET-MAD relaxed them, and then, with every mass set to 25 u, melted the middle of the stack at 5000 K, held it at 3200 K for 4.5 ps, cooled it to 1400 K in 9 ps and then to 100 K, and relaxed it. r²SCAN in our DFT code at 500 eV (PAW, Γ point, dipole correction) then relaxed it for up to 12 steps, towards 0.12 eV/Å. Atoms tagged 0 stayed where the potentials put them, and those tagged 2 moved as one body. The undoped stacks' and crystalline oxides' values were calculated beforehand in our DFT code, with the same PAW files. A threshold shift is the vacuum step of a blank, which is the same stack with a layer of HfO₂, less this stack's. The learned potential is poor for open 4f shells, so it melted La in place of Nd, and only the DFT relaxation tells the two apart. There Nd is trivalent, with its 4f electrons held in the core, so their levels are left out of the gap.", "check_against_measurements": "This method missed its check: for six elements, differences between mean shifts were 0.32 V off, where 0.25 was allowed and predicting no change gives 0.44. That supports a large change's direction, and not its size. The other quantities are unchecked. No measured shift was compared for In. No measured shift was compared for Nd.", "limits": "There is no silicon channel, gate metal or fixed charge, and the layer was put at the interface by hand. The potentials have no explicit long-range electrostatics. PET-MAD's energies favour large dipoles more than r²SCAN's do, so it probably exaggerates differences between layers. The slab's free faces can set its gap. The melt's height is fixed by an assumed volume for each oxide, which the added thickness mostly repeats.", "note": "This is one small glass. Its step scatters from glass to glass by 0.6 to 1.2 V, depending on the layer, so only the mean of many is a prediction. A state's shares are as our DFT code divides it among the atoms, and another division would give other shares.", "caution": "Some of these results are doubtful; see the notes after them.", "zero_of_the_shifts": "The blank only adds HfO₂ to HfO₂, which should shift nothing, yet its vacuum step lies 0.26 ± 0.05 V from that of the stack with no layer, for an unknown cause. So the zero of these shifts is unsure by about that much, and those from the blank were mostly more negative than the measured ones.", "threshold_shift_of_all_cells_V": {"mean": -0.443, "standard_error": 0.072, "cells": 127, "mean_from_the_stack_with_no_layer": -0.181}, "r2SCAN": {"vacuum_step_hafnia_less_silica_eV": -1.223, "slab_gap_eV": 3.099, "highest_filled_state_shares": {"Si": 0.0, "O": 0.95, "Hf": 0.04, "In": 0.01, "Nd": 0.0}, "lowest_empty_state_shares": {"Si": 0.07, "O": 0.53, "Hf": 0.01, "In": 0.37, "Nd": 0.02}, "threshold_shift_V": -1.179, "largest_force_left_eV_per_angstrom": 0.082, "dopants": {"In": {"effective_coordination_number": 4.59, "oxygen_bond_angstrom": 2.108, "share_of_its_oxygens_on_Si": 0.67, "share_of_its_oxygens_on_Hf": 0.39}, "Nd": {"effective_coordination_number": 4.76, "oxygen_bond_angstrom": 2.326, "share_of_its_oxygens_on_Si": 0.83, "share_of_its_oxygens_on_Hf": 0.39}}, "Si_O_Si_bridges": 36, "oxygens_on_one_Si": 24, "O_O_bonds": 0}, "structure_from_the_learned_potentials": {"cell_angstrom": [10.5, 10.5, 29.0], "elements": "Si O O O O O Si Si Si O O Si O O O O Si O Si O O Si Si O O O Si O O Si O O Si Si O Si O Si O O Si Si Si O O O O O Si O O O O O O O O O Si O O O Si O Si O Si O O O Si O Hf Hf Hf O O O O O O O O O O O O Hf Hf Hf O O Hf Hf Hf O Hf Hf O Hf Hf O O O O O Hf O O O Hf Hf O Hf O O O Hf O Hf O O O O O O O O Hf O O O O O O Hf Hf Hf O Hf O O O O O In In O O O In Nd Nd O O O In O O O Nd O Nd O", "tags": "11100010111010010101100000010100011110001100100101010010101101101001010122221122211221111112112221212121112211112111221221111222221221212221112211111111111111111111", "positions_angstrom": [[9.69, 5.817, 11.092], [9.038, 5.125, 9.765], [4.066, 0.198, 9.338], [1.648, 9.165, 5.534], [3.771, 7.743, 5.156], [7.476, 1.032, 5.797], [0.635, 7.587, 16.377], [8.667, 5.42, 8.21], [6.17, 6.236, 14.794], [7.804, 10.182, 18.151], [6.27, 7.414, 11.659], [5.131, 8.196, 5.943], [9.203, 2.502, 11.558], [7.151, 5.95, 8.09], [3.136, 3.356, 7.099], [0.19, 7.942, 17.947], [9.757, 3.975, 6.188], [8.035, 9.356, 12.496], [4.71, 3.02, 7.071], [4.17, 4.788, 17.903], [1.979, 4.345, 9.235], [0.182, 9.459, 6.15], [2.316, 7.725, 5.852], [6.136, 0.165, 7.819], [9.752, 8.157, 5.813], [8.655, 4.036, 7.376], [6.038, 0.501, 6.26], [2.009, 9.49, 10.676], [9.465, 2.635, 5.383], [1.9, 4.348, 10.853], [4.958, 1.707, 6.133], [1.26, 6.576, 5.433], [10.224, 6.617, 5.998], [3.543, 9.501, 10.307], [5.097, 2.864, 15.575], [6.926, 8.255, 12.887], [1.37, 3.01, 15.528], [5.891, 5.716, 7.101], [1.317, 1.88, 8.401], [0.708, 3.971, 6.905], [5.447, 1.1, 9.046], [5.694, 1.425, 15.055], [0.189, 0.71, 8.56], [9.818, 6.382, 7.569], [4.965, 0.958, 13.628], [0.458, 9.828, 7.726], [9.933, 0.17, 5.434], [6.348, 1.183, 10.355], [9.016, 1.282, 6.15], [1.406, 2.838, 11.294], [6.062, 6.858, 5.927], [10.43, 0.641, 10.176], [9.345, 1.273, 7.771], [4.539, 5.926, 7.993], [3.811, 7.861, 9.829], [2.402, 7.455, 7.463], [9.638, 7.404, 10.871], [9.585, 5.311, 5.26], [0.131, 1.821, 11.44], [3.336, 4.799, 11.463], [4.741, 8.423, 7.514], [3.165, 9.529, 14.058], [10.447, 2.844, 16.3], [5.104, 2.772, 8.616], [4.463, 9.937, 13.234], [5.697, 9.625, 5.437], [1.774, 3.389, 7.97], [0.79, 5.439, 11.271], [5.662, 4.224, 6.502], [0.533, 8.707, 15.243], [3.788, 7.325, 8.269], [2.194, 7.103, 16.613], [4.288, 4.47, 23.404], [7.788, 9.723, 23.422], [6.038, 1.806, 22.307], [7.788, 0.691, 22.03], [5.994, 4.603, 19.765], [9.48, 9.93, 19.974], [6.04, 8.428, 23.791], [4.289, 3.217, 21.819], [7.792, 8.472, 21.837], [7.382, 7.204, 14.094], [2.456, 7.345, 20.057], [6.036, 5.617, 23.837], [6.035, 0.372, 23.843], [7.082, 4.904, 14.886], [6.124, 2.036, 20.153], [2.66, 6.072, 18.472], [4.276, 8.699, 19.81], [6.038, 6.15, 18.367], [6.006, 7.285, 20.154], [4.288, 0.69, 22.022], [9.41, 6.139, 18.44], [0.79, 3.612, 19.605], [4.288, 9.724, 23.419], [0.788, 0.691, 22.023], [0.788, 4.472, 23.409], [7.745, 3.481, 19.661], [4.291, 8.47, 21.836], [6.026, 0.72, 18.446], [7.787, 4.47, 23.408], [9.392, 4.691, 19.889], [2.538, 0.374, 23.84], [5.696, 0.311, 16.222], [6.039, 9.831, 19.966], [2.61, 2.025, 20.263], [2.54, 7.06, 22.316], [9.535, 3.178, 23.783], [9.472, 2.091, 20.085], [9.366, 3.716, 15.449], [4.227, 3.454, 19.713], [0.694, 8.912, 19.745], [9.541, 8.43, 23.793], [7.798, 8.763, 19.733], [7.716, 7.369, 18.258], [2.003, 2.806, 18.124], [7.789, 5.946, 22.024], [9.538, 1.809, 22.311], [4.328, 7.4, 18.239], [9.54, 7.061, 22.317], [2.54, 5.619, 23.837], [7.513, 2.204, 17.968], [0.769, 0.079, 18.345], [9.559, 7.357, 20.14], [2.534, 9.826, 19.987], [2.54, 3.178, 23.775], [0.784, 3.218, 21.825], [9.539, 0.373, 23.844], [2.538, 1.807, 22.306], [7.788, 3.218, 21.822], [2.594, 4.652, 20.008], [9.538, 5.618, 23.837], [0.79, 5.943, 22.023], [0.802, 5.328, 18.346], [0.789, 8.469, 21.835], [9.417, 0.921, 18.368], [0.788, 9.725, 23.418], [6.039, 7.061, 22.316], [6.037, 3.176, 23.776], [2.656, 0.829, 18.537], [4.854, 6.15, 13.881], [7.197, 1.859, 14.619], [4.29, 5.943, 22.019], [2.538, 8.431, 23.789], [9.946, 1.262, 16.257], [3.278, 2.977, 16.503], [4.633, 6.264, 11.826], [9.004, 5.372, 12.481], [4.458, 2.074, 18.233], [5.794, 6.789, 16.263], [9.079, 5.563, 14.455], [1.224, 0.395, 14.902], [4.244, 8.739, 16.173], [2.83, 0.75, 16.447], [10.08, 3.038, 17.886], [4.292, 9.989, 18.206], [7.411, 3.351, 16.199], [9.981, 6.412, 16.13], [4.436, 9.688, 11.659], [0.334, 0.801, 12.693], [7.501, 1.241, 12.231], [7.702, 4.86, 17.859], [0.132, 9.058, 11.782], [5.703, 9.005, 13.769]]}, "structure_after_r2SCAN": {"cell_angstrom": [10.5, 10.5, 29.0], "elements": "Si O O O O O Si Si Si O O Si O O O O Si O Si O O Si Si O O O Si O O Si O O Si Si O Si O Si O O Si Si Si O O O O O Si O O O O O O O O O Si O O O Si O Si O Si O O O Si O Hf Hf Hf O O O O O O O O O O O O Hf Hf Hf O O Hf Hf Hf O Hf Hf O Hf Hf O O O O O Hf O O O Hf Hf O Hf O O O Hf O Hf O O O O O O O O Hf O O O O O O Hf Hf Hf O Hf O O O O O In In O O O In Nd Nd O O O In O O O Nd O Nd O", "tags": "11100010111010010101100000010100011110001100100101010010101101101001010122221122211221111112112221212121112211112111221221111222221221212221112211111111111111111111", "positions_angstrom": [[9.601, 5.772, 11.097], [9.034, 5.076, 9.739], [3.994, 0.21, 9.243], [1.648, 9.165, 5.534], [3.771, 7.743, 5.156], [7.476, 1.032, 5.797], [0.333, 7.64, 16.176], [8.667, 5.42, 8.21], [5.953, 6.465, 14.611], [7.478, 10.244, 17.941], [6.194, 7.628, 11.491], [5.131, 8.196, 5.943], [9.248, 2.427, 11.773], [7.151, 5.95, 8.09], [3.136, 3.356, 7.099], [-0.115, 8.03, 17.732], [9.757, 3.975, 6.188], [7.998, 9.527, 12.371], [4.71, 3.02, 7.071], [3.863, 4.899, 17.705], [1.92, 4.38, 9.214], [0.182, 9.459, 6.15], [2.316, 7.725, 5.852], [6.136, 0.165, 7.819], [9.752, 8.157, 5.813], [8.655, 4.036, 7.376], [6.038, 0.501, 6.26], [1.782, 9.435, 10.24], [9.465, 2.635, 5.383], [1.859, 4.411, 10.835], [4.958, 1.707, 6.133], [1.26, 6.576, 5.433], [10.224, 6.617, 5.998], [3.35, 9.534, 10.154], [4.792, 2.974, 15.404], [6.828, 8.455, 12.726], [1.01, 2.989, 15.28], [5.891, 5.716, 7.101], [1.317, 1.88, 8.401], [0.708, 3.971, 6.905], [5.405, 1.09, 9.035], [5.35, 1.523, 14.87], [0.189, 0.71, 8.56], [9.818, 6.382, 7.569], [4.574, 1.1, 13.469], [0.458, 9.828, 7.726], [9.933, 0.17, 5.434], [6.237, 1.137, 10.382], [9.016, 1.282, 6.15], [1.405, 2.879, 11.263], [6.062, 6.858, 5.927], [10.347, 0.726, 10.162], [9.345, 1.273, 7.771], [4.539, 5.926, 7.993], [3.765, 7.865, 9.818], [2.402, 7.455, 7.463], [9.494, 7.354, 10.94], [9.585, 5.311, 5.26], [0.183, 1.828, 11.478], [3.281, 4.945, 11.384], [4.741, 8.423, 7.514], [2.999, 9.535, 14.046], [10.088, 2.848, 16.046], [5.104, 2.772, 8.616], [4.22, 10.033, 13.143], [5.697, 9.625, 5.437], [1.774, 3.389, 7.97], [0.698, 5.427, 11.299], [5.662, 4.224, 6.502], [0.205, 8.71, 14.999], [3.788, 7.325, 8.269], [1.901, 7.2, 16.407], [3.94, 4.539, 23.183], [7.44, 9.792, 23.201], [5.69, 1.875, 22.086], [7.44, 0.76, 21.809], [5.65, 4.661, 19.561], [9.167, 10.007, 19.746], [5.692, 8.497, 23.571], [3.941, 3.286, 21.598], [7.444, 8.541, 21.616], [7.222, 7.384, 13.946], [2.105, 7.437, 19.836], [5.688, 5.686, 23.616], [5.687, 0.44, 23.622], [6.756, 5.066, 14.677], [5.809, 2.09, 19.938], [2.325, 6.15, 18.272], [3.945, 8.779, 19.599], [5.703, 6.218, 18.19], [5.664, 7.354, 19.946], [3.94, 0.759, 21.801], [9.084, 6.213, 18.229], [0.463, 3.695, 19.39], [3.94, 9.793, 23.198], [0.44, 0.76, 21.802], [0.44, 4.54, 23.189], [7.396, 3.537, 19.458], [3.942, 8.539, 21.615], [5.707, 0.795, 18.238], [7.439, 4.539, 23.187], [9.056, 4.747, 19.65], [2.19, 0.443, 23.619], [5.361, 0.391, 16.017], [5.708, 9.896, 19.751], [2.238, 2.106, 20.045], [2.192, 7.129, 22.096], [9.187, 3.247, 23.562], [9.119, 2.155, 19.862], [8.998, 3.78, 15.294], [3.852, 3.536, 19.476], [0.382, 8.991, 19.533], [9.193, 8.499, 23.572], [7.478, 8.841, 19.521], [7.396, 7.436, 18.075], [1.806, 2.987, 17.948], [7.441, 6.014, 21.803], [9.189, 1.878, 22.09], [3.997, 7.471, 18.044], [9.192, 7.13, 22.097], [2.192, 5.688, 23.616], [7.201, 2.279, 17.746], [0.464, 0.161, 18.091], [9.242, 7.434, 19.924], [2.208, 9.92, 19.783], [2.191, 3.248, 23.554], [0.436, 3.287, 21.605], [9.191, 0.442, 23.623], [2.19, 1.876, 22.085], [7.44, 3.287, 21.601], [2.258, 4.762, 19.826], [9.19, 5.688, 23.617], [0.442, 6.012, 21.802], [0.472, 5.396, 18.134], [0.441, 8.538, 21.615], [9.094, 0.976, 18.147], [0.44, 9.794, 23.197], [5.691, 7.13, 22.095], [5.689, 3.245, 23.556], [2.344, 0.914, 18.329], [4.632, 6.534, 13.703], [6.858, 1.948, 14.435], [3.942, 6.012, 21.798], [2.19, 8.5, 23.569], [9.577, 1.275, 15.989], [2.93, 3.052, 16.246], [4.505, 6.514, 11.647], [8.8, 5.241, 12.382], [4.152, 2.142, 18.023], [5.556, 6.974, 16.089], [8.81, 5.635, 14.306], [0.924, 0.349, 14.846], [4.003, 8.785, 16.026], [2.536, 0.872, 16.258], [9.847, 3.012, 17.661], [3.961, 10.063, 17.998], [7.022, 3.485, 16.004], [9.684, 6.456, 15.978], [4.022, 9.696, 11.606], [0.582, 0.725, 12.601], [7.401, 1.321, 12.238], [7.361, 4.932, 17.649], [-0.047, 9.168, 11.511], [5.625, 9.285, 13.549]]}, "notes_on_the_results": {"known_limit": "Where our DFT code holds a lanthanide's 4f shell in the core, it uses pslibrary's PAW files with an added f projector. That projector was set by agreement with VASP, so a repeat in VASP isn't wholly independent. "}, "run_times": ["melt and quench of 2 cells with the learned potential PET-MAD, 64 runs (164 atoms): 2,757 to 4,960 s each on 4 vCPUs (AMD EPYC, Intel Xeon).", "r²SCAN relaxation in our DFT code, 127 runs (164 atoms): 118 to 1,465 s each on 16 vCPUs (AMD EPYC, Intel Xeon).", "HSE06 single point in our DFT code, 4 runs (164 atoms): 840 to 1,235 s each on 16 vCPUs (Intel Xeon)."]}